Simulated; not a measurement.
{"formula": "Ba2BiUS6", "space_group": "C2/m", "property": "effective masses", "method": {"name": "r²SCAN+rVV10 without spin–orbit coupling or phonons, as the bare bands' conductivity masses, averaged over each edge's carriers at 300 K", "program": "The DFT code and BoltzTraP2 26.3.1", "known_error": "We have no test on magnets or on bands as narrow as its holes', whose masses depend strongly on the functional, and whose real carriers often hop as small polarons."}, "notes": ["A carrier's mass is the harmonic mean over directions.", "The distance to the next band is the least at one k-point, among the states within 0.1 eV of the edge.", "The moments are held in their order, which a real crystal may have lost at 300 K. Another order, even of nearly the same energy, can halve or double a heavy mass.", "Values are capped at 50 mₑ. A heavier mass is only rough, and the interpolation's noise can make it far too light.", "In reality an actinide's 5f bands are much changed by spin–orbit coupling and by correlation, which are left out, so the figures for any edge that is made of them are only a rough guide.", "The remaining notes are on the crystal's structure and ground state.", "A partly filled 5f shell has several states in r²SCAN, and a calculation can end in one that is up to 0.1 eV per atom above the lowest, with another gap and another ranking of the magnetic orders.", "The ground state's moments on uranium are the spins alone, without the orbital moments that spin–orbit coupling brings. The real moments on uranium, and their order, may be quite different, or they may vanish.", "r²SCAN puts the filled 5f levels of uranium too high and the empty ones too low, so the real gap may be much wider than r²SCAN's.", "The ground state's two gaps alone don't show whether spin–orbit coupling has inverted the bands.", "With spin–orbit coupling a gap in r²SCAN+rVV10 is usually too narrow, unless the bands are inverted, so it needn't be nearer the real one than the gap without.", "r²SCAN+rVV10 can choose the wrong magnetic order, or give one to a crystal that really has none."], "caution": "Some of these results are doubtful; see the notes after them.", "values": {"electron_mass_mₑ": 2.1, "electron_masses_by_direction_mₑ": {"along b": 1.3, "along a": 1.6, "normal to the ab plane": 26}, "electron_density_of_states_mass_mₑ": 4.1, "effective_density_of_conduction_states_at_300_K_per_cm3": 2.1e+20, "distance_to_the_next_conduction_band_of_its_spin_eV": 0.04, "hole_mass_mₑ": "over 50", "hole_masses_by_direction_mₑ": {"along b": "over 50", "at 20° from the normal to the ab plane": "over 50", "along [10−1]": "over 50"}, "hole_density_of_states_mass_mₑ": 26, "effective_density_of_valence_states_at_300_K_per_cm3": 3.3e+21, "distance_to_the_next_valence_band_of_its_spin_eV": 0.31}, "structure": {"cell": {"a": 12.638, "b": 7.25, "c": 7.485, "beta": 125.57}, "sites": [["Ba", "4i", 0.2495, 0, 0.7356], ["Bi", "2a", 0, 0, 0], ["U", "2d", 0, 0.5, 0.5], ["S", "4i", 0.2588, 0, 0.1608], ["S", "8j", 0.0561, 0.2543, 0.315]], "relaxed_in": "r²SCAN+rVV10", "starting_structure": "a calculated one from the Alexandria database"}, "ground_state": {"method": "r²SCAN+rVV10", "program": "dft", "energy_above_hull_meV_per_atom": 0, "magnetic_order": "antiferromagnetic"}, "notes_on_the_results": {"notes": ["Holes: 2500 mₑ along b, 4600 at 20° from the normal to the ab plane and 17000 along [10−1], with a harmonic mean of 4400. Their density-of-states mass, with all bands and valleys, is 25.8 mₑ. At the edge's own wavevector, the next band of its spin lies 0.41 eV lower. Among the states within 0.1 eV of the edge, that vertical distance falls to about 0.31 eV.", "HSE06 puts a band edge in another valley, so the masses may differ from these.", "The gap of these bands, 1.23 eV, is well under HSE06's, 2.16, so their edges may be other states than the real ones, or have other shapes.", "The magnetic cell is twice as large as the crystal's primitive cell. That folds the bands, so the next band can be the same one, brought from another wavevector."]}, "run_times": {"this_property": ["r²SCAN+rVV10 single point with band energies, 7 runs (20 atoms, 72 k-points, spin-polarised): from 22 s (bands at 1 k-point) to 1.9 min (bands at 320 k-points) on 16 vCPUs (AMD EPYC), summing to 7.5 min.", "BoltzTraP2, band interpolation and Boltzmann transport (20 atoms, 12 bands, 524 irreducible k-points): 17 s on 4 vCPUs (AMD EPYC).", "Together these used 2.0 vCPU-hours."]}}